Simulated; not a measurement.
{"formula": "InAs", "space_group": "Fm-3m", "property": "surface energy and work function", "of": {"face": "(1 1 0)", "termination": "InAs, with InAs at 2.01 Å beneath it as cut"}, "method": {"name": "r²SCAN on a slab", "program": "dft", "known_error": "In our r²SCAN tests, work functions were 0.2 eV too low on average and up to 0.7 (37 faces of 16 crystals), and five elements' mean surface energies within 21% of measurement; compounds' are untested."}, "notes": ["The surface stress is rough: in our test on one face of a metal, it went from 0.8 to 1.9 N/m with the mesh and the thickness.", "The cut breaks 17.5 In–As (2.84 Å) bonds per nm², for the two new faces together.", "The slab is bare and stoichiometric. A learned potential (PET-OMat) chose its cut and starting positions, from which r²SCAN relaxed it. A reconstruction may have been missed, and no other thickness was tried.", "The remaining notes are on the crystal's structure and ground state.", "A real form can lie above another if it is made at high pressure or temperature. DFT can also misrank two forms, as r²SCAN puts rutile above anatase, and hcp Co above bcc."], "structure": {"cell": {"a": 5.685}, "sites": [["In", "4a", 0, 0, 0], ["As", "4b", 0.5, 0.5, 0.5]], "relaxed_in": "r²SCAN", "starting_structure": "a calculated one from the Materials Project", "slab": {"atoms": 16, "thickness_A": 16.1, "surface_cell": {"a": 4.02, "b": 5.68, "gamma": 90.0}}}, "values": {"surface_energy_J_per_m2": 0.59, "work_function_eV": 4.74, "tensile_surface_stress_averaged_over_directions_N_per_m": 1.0, "outer_atoms_move_out_from_slab_middle_A": {"As": 0.04, "In": -0.18}}, "measured": ["Measured on InAs (F-43m): surface energy 0.43 J/m² (single crystal, (110) face, indentation).", "Measured on InAs (F-43m): work function 4.9 eV (single crystal, (110) face, n-type).", "Measured on InAs (F-43m): work function 4.9 eV (single crystal, (110) face, cleaved facet)."], "ground_state": {"method": "r²SCAN", "program": "dft", "energy_above_hull_meV_per_atom": 241, "magnetic_order": "none"}, "notes_on_the_results": {"notes": ["Another cut of this face gives 0.53 J/m².", "The remaining notes are on the crystal's structure and ground state.", "The crystal lies 241 meV per atom above another structure of this formula, a measured one (COD 1537448) in space group F-43m."]}, "run_times": {"this_property": ["The learned potential PET-OMat, first guess at the structure, which DFT may not use (2 atoms): 12 s on 4 vCPUs (AMD EPYC).", "The learned potential PET-OMat, screening and relaxations of candidate slabs, 3 runs (at most 112 atoms): from 45 s (1 face) to 84 s (7 faces) on 16 vCPUs (AMD EPYC), summing to 3.0 min.", "r²SCAN relaxation in a fixed cell, 2 runs (cell with vacuum): 12 s (10 atoms, 81 k-points, 4 steps) and 2.0 min (32 atoms, 35 k-points, 5 steps) on 4 vCPUs (Intel Xeon 6975P-C).", "r²SCAN relaxation in a fixed cell, 2 runs (cell with vacuum, 5 steps): 16 s (16 atoms, 63 k-points) and 24 s (20 atoms, 54 k-points) on 16 vCPUs (AMD EPYC).", "r²SCAN single point, 6 runs: from 18 s (10 atoms, 196 k-points, cell with vacuum) to 3.4 min (32 atoms, 70 k-points, cell with vacuum) on 4 vCPUs, summing to 7.4 min.", "r²SCAN single point, 2 runs (cell with vacuum): 15 s (16 atoms, 140 k-points) and 42 s (20 atoms, 112 k-points) on 16 vCPUs.", "Together these used 1.9 vCPU-hours.", "These runs were for 4 cuts of its faces together."]}}